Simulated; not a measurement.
{"formula": "CsBC3BrF9", "space_group": "P2_13", "property": "Bader charges", "method": {"name": "r²SCAN, with Bader's analysis of the density", "program": "our DFT code", "known_error": "In our tests on over 100 crystals, our DFT code's and VASP's mean charges of an element differed by 0.01 e in the median, and by about 0.3 e at most, in perchlorates, where our DFT code's match a calculation with all the electrons."}, "notes": ["A Bader charge is not an oxidation state: in a salt it's usually smaller, and in an alloy it also counts how the atoms share the space.", "Our own script averages the atoms' charges, and gives any maximum of the density on a bond between two like atoms of a non-metal or metalloid to those atoms.", "The remaining notes are on the crystal's structure and ground state.", "The gap of a halide in r²SCAN is typically 25 to 35% too narrow, by our tests."], "values": {"mean_charges_e": {"Cs": 0.94, "B": 1.95, "C": 1.28, "Br": -0.58, "F": -0.68}, "mean_basin_volumes_Å3": {"Cs": 37.1, "B": 2.5, "C": 4.9, "Br": 36.5, "F": 15.5}}, "structure": {"cell": {"a": 9.842}, "sites": [["Cs", "4a", 0.048, 0.048, 0.048], ["B", "4a", 0.5096, 0.5096, 0.5096], ["C", "12b", 0.0129, 0.9278, 0.6433], ["Br", "4a", 0.6297, 0.6297, 0.6297], ["F", "12b", 0.0094, 0.7361, 0.9507], ["F", "12b", 0.051, 0.3054, 0.8472], ["F", "12b", 0.0933, 0.193, 0.3599]], "relaxed_in": "r²SCAN", "starting_structure": "a measured one from the Crystallography Open Database"}, "ground_state": {"method": "r²SCAN", "program": "our DFT code", "energy_above_hull_meV_per_atom": 368, "magnetic_order": "none"}, "notes_on_the_results": {"notes": ["The basins leave out 3% of the cell, where the density is under 0.001 electrons per bohr³."]}, "run_times": {"this_property": ["Our DFT code, r²SCAN single point with Bader charges (60 atoms, 54 k-points): 55 s on 16 vCPUs (AMD EPYC)."]}}